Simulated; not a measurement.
{"formula": "Ca2MgZnBi4", "space_group": "I-4m2", "property": "vacancy", "of": {"defect": "Ca vacancy", "charge": 0}, "method": {"name": "r²SCAN+rVV10 supercell, relaxed in a fixed cell", "program": "dft", "known_error": "In 25 pure metals the vacancy's energy was 0.3 eV from the measured one on average and up to 1.1 eV off; no alloy or metallic compound was checked, and of magnetic compounds only two oxides, whose O vacancies were 0.3 and 0.9 eV too high."}, "notes": ["It is in a supercell of 48 atoms that repeats every 10.0 Å.", "Its cell was run without spin, so no moment was looked for.", "In the compound the chemical potential of Ca is at most its element's, and wherever it is lower, the vacancy costs less by as much.", "The values leave out spin–orbit coupling."], "caution": "Some of these results are doubtful; see the notes after them.", "structure": {"cell": {"a": 4.482, "c": 22.491}, "sites": [["Ca", "4e", 0, 0, 0.1128], ["Mg", "2c", 0, 0.5, 0.25], ["Zn", "2d", 0, 0.5, 0.75], ["Bi", "4e", 0, 0, 0.3329], ["Bi", "4f", 0, 0.5, 0.5011]], "relaxed_in": "r²SCAN+rVV10", "starting_structure": "a calculated one from the Open Quantum Materials Database"}, "values": {"formation_energy_with_its_atom_put_in_its_element_eV": 2.73, "the_same_with_no_atom_moved_eV": 3.01, "element_as": "fcc Ca (space group Fm-3m)", "change_of_net_moment_muB": null}, "ground_state": {"method": "r²SCAN+rVV10", "program": "dft", "energy_above_hull_meV_per_atom": 35, "magnetic_order": "none"}, "notes_on_the_results": {"notes": ["The energy with no atom moved is rough, since it adds the gain by relaxing as found on the relaxation's coarser k-points.", "Relaxing moves the nearest atoms: 8 Bi by between 0.20 Å inwards and 0.05 Å outwards; 2 Mg by 0.06 Å inwards; 2 Zn by 0.04 Å inwards.", "The final run's finer k-points raised the vacancy's energy by 0.10 eV, which is included. A learned potential (PET-OMat) gave DFT its first guess. It also pushed the atoms around this vacancy to look for other minima, and the lowest that it reached in that way led DFT to the form that counts. Such a search can miss a still lower one. Also relaxed: the same site from its first guess, 0.04 eV higher (its largest move is Bi's 0.32 Å)."]}, "run_times": {"this_property": ["The learned potential PET-OMat, relaxations of a supercell with a vacancy (47 atoms, 1 defect position): 31 s on 16 vCPUs (Intel Xeon).", "r²SCAN+rVV10 relaxation in a fixed cell, 3 runs (12 k-points): from 74 s (47 atoms, 5 steps) to 4.8 min (47 atoms, 13 steps) on 16 vCPUs (Intel Xeon), summing to 7.6 min.", "r²SCAN+rVV10 single point, 5 runs: from 45 s (8 atoms, 720 k-points) to 8.4 min (47 atoms, 120 k-points) on 16 vCPUs (Intel Xeon), summing to 19 min.", "r²SCAN+rVV10 single point (8 atoms, 72 k-points): 22 s on 4 vCPUs (Intel Xeon).", "Together these used 7.2 vCPU-hours.", "Its runs, timed or not, include those on the perfect crystal, but not any shared ones behind its element's energy."]}}